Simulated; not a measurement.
{"formula": "Ca3In4Al2", "space_group": "C2/m", "property": "orbital make-up of the electronic states", "method": {"name": "r²SCAN, with Löwdin's projections of the states", "program": "our DFT code", "known_error": "In our tests on 61 crystals, our DFT code and VASP agreed within 0.05 eV on a centre and 1 point on a share nine times in ten, but another choice of orbitals often changes a share by 10 to 60% of itself, and typically moves a centre by 0.1 eV, or by 0.3 for an early metal's d and 0.7 for a metal's p."}, "notes": ["Our DFT code projects the states on free atoms' orbitals, made orthogonal by Löwdin's method, and our own script averages over energy, so counts and shares are approximate.", "A shell's centre is the mean energy of the middle 80% of its filled states, over all its element's atoms, and its marks are the means around their 10% and 90% points. Its count includes its share of the bonds, so a formally empty shell has one too.", "Energies are from the Fermi level, and states are counted down to −17 eV. A shell may have gaps between its marks, so its centre is a mean and needn't be a level. Weight in a distant band can pull a mark far out, and the centre too.", "Densities of states are of both spins, and are converged to about 5%, except beside narrow peaks and in dips. Those at the Fermi level are averaged over about 0.1 eV, so beside a steep edge they take in its tail.", "The rest of the states lies in shells that aren't named, such as most elements' outer s, or in no orbital, as between the atoms. Most metals' empty p shells aren't projected on, so their neighbours' counts and shares take in part of that weight.", "The empty d shell of Ca is projected on for the shares, and not for the counts.", "The d shell of Ca is wide enough to take in part of the neighbours' states, so its weight at the Fermi level can be too high.", "These states are calculated without spin–orbit coupling, which would split In 5p."], "structure": {"cell": {"a": 11.462, "b": 4.781, "c": 9.127, "beta": 111.6}, "sites": [["Ca", "2a", 0, 0, 0], ["Ca", "4i", 0.3244, 0, 0.3344], ["In", "4i", 0.0709, 0, 0.4027], ["In", "4i", 0.3122, 0, 0.9769], ["Al", "4i", 0.4152, 0, 0.743]], "relaxed_in": "r²SCAN", "starting_structure": "a calculated one from the Alexandria database"}, "values": {"filled_shells": {"In 5s": {"electrons_per_atom": 1.2, "centre_eV": -6.04, "lower_mark_eV": -8.0, "upper_mark_eV": -2.5}, "In 5p": {"electrons_per_atom": 2.6, "centre_eV": -2.46, "lower_mark_eV": -6.1, "upper_mark_eV": -0.5}, "Al 3p": {"electrons_per_atom": 2.5, "centre_eV": -2.68, "lower_mark_eV": -6.5, "upper_mark_eV": -0.8}}, "states_at_the_fermi_level_per_eV_per_atom": 0.42, "mean_states_per_eV_per_atom_in_ranges_from_the_fermi_level": {"−1.5 to 0 eV": 0.42, "−0.3 to 0 eV": 0.38, "0 to 0.3 eV": 0.37, "0 to 1.5 eV": 0.4}, "shares_at_the_fermi_level_percent": {"In 5p": 43, "Ca 3d": 35, "Al 3p": 10, "In 5s": 4, "the rest": 8}, "states_at_the_fermi_level_per_eV_per_atom_of_its_element": {"Ca 3d": 0.44, "In 5s": 0.038, "In 5p": 0.41, "Al 3p": 0.19}}, "ground_state": {"method": "r²SCAN", "program": "our DFT code", "energy_above_hull_meV_per_atom": 77, "magnetic_order": "none"}, "notes_on_the_results": {"notes": ["Within 1.5 eV of the Fermi level the density of states, per eV and atom and averaged over about 0.1 eV, is highest (0.59) at the lower end of that range. Within 1.5 eV of the Fermi level it is lowest (0.29) at +0.75 eV."]}, "run_times": {"this_property": ["Our DFT code, r²SCAN single point with density of states, 2 runs (9 atoms, 320 k-points, 1,800-point k-mesh for the density of states): 40 to 42 s each on 16 vCPUs (AMD EPYC).", "Of these, the runs added for the analysis of the shells (methods run: r²SCAN) used 11 vCPU-minutes.", "Of these, the runs added for the analysis of the Fermi level (methods run: r²SCAN) used 11 vCPU-minutes.", "A calculation may also rest on runs that weren't added for it."]}}